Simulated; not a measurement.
{"formula": "BaCu4Sb2", "space_group": "R-3m", "property": "Mössbauer parameters", "of": {"nucleus": "121Sb"}, "method": {"name": "r²SCAN", "program": "dft", "known_error": "In our tests its isomer shifts missed 16 measured ones by 0.5 mm/s on average, and its quadrupole couplings missed 83 measured ones of various elements, three of them Sb's, by 10% in the median."}, "notes": ["The parameters are for atoms at rest. Velocities are for the γ ray of 37.13 keV. The coupling is eQVzz, for the ground level's tabulated quadrupole moment Q of −543 mb (Stone, IAEA, INDC(NDS)-0833, 2021).", "The isomer shift is against InSb, from the density at the nucleus by a straight line that is fitted to the measured shifts of 16 sites. In our tests that line put InSb itself at +0.47 mm/s, and not at zero. How well it ranks similar crystals hasn't been tested.", "Spin–orbit coupling is left out, which can move the gradients at and beside Sb. In our tests it moved some heavy elements' by next to nothing, and Bi's in Bi₂Se₃ by over half."], "structure": {"cell": {"a": 4.368, "c": 26.094}, "sites": [["Ba", "3a", 0, 0, 0], ["Cu", "6c", 0, 0, 0.1414], ["Cu", "6c", 0, 0, 0.45], ["Sb", "6c", 0, 0, 0.2424]], "relaxed_in": "r²SCAN", "starting_structure": "a calculated one from the Alexandria database"}, "values": {"sites": {"Sb": {"isomer_shift_mm_per_s": 1.47, "quadrupole_coupling_mm_per_s": 0.74, "Vzz_1e21_V_per_m2": -1.68, "asymmetry": 0, "Vzz_axis": "along c (towards a neighbouring Cu)"}}}, "ground_state": {"method": "r²SCAN", "program": "dft", "energy_above_hull_meV_per_atom": 88, "magnetic_order": "none"}, "notes_on_the_results": {"notes": ["By Löwdin's projections, Sb's valence shell holds 1.58 s and 4.07 p electrons, of which the p orbital along the axis of Vzz holds 1.36 electrons, and the two across it 1.36 each on average. These counts move charge from anions to cations, so they compare only between sites with like neighbours, and to about 0.03 electron. In our tests an imbalance of under 0.2 electron followed the gradient poorly. In a few test crystals an s electron was worth about −19 mm/s of shift, and a p electron +1."]}, "run_times": {"this_property": ["r²SCAN single point with electric field gradients (7 atoms, 3,200 k-points): 18 s on 16 vCPUs (Intel Xeon).", "r²SCAN single point with electric field gradients (7 atoms, 1,350 k-points): 38 s on 4 vCPUs (Intel Xeon).", "r²SCAN single point (7 atoms, 722 k-points): 39 s on 4 vCPUs (Intel Xeon).", "Together these used 9.9 vCPU-minutes."]}}